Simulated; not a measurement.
{"material": "amorphous Si₀.₆In₀.₄O₁.₈ on 4H-SiC", "family": "amorphous insulators on GaN and silicon carbide", "design": {"channel": "4H-SiC", "host": "Si", "guest": "In", "share": 0.4, "nitrogen": 0}, "what": "one periodic stack of amorphous Si₀.₆In₀.₄O₁.₈ and 4H-SiC(0001), with two interfaces", "formula": "In16C120H24O84Si144", "method": "Quenched from the melt with the learned potential PET-MAD, and partly relaxed in r²SCAN with the channel's inner planes held. The barriers use this stack's line-up, HSE06 edges for the channel, and dielectric-dependent PBE0 edges for the vibrating glass. The channel is two mirrored halves, whose backs are capped with hydrogen and face each other across a gap.", "check_against_measurements": {"summary": "Barriers for holes were compared with 18 photoemission values from three groups, mostly of simple oxides on GaN. A change of insulator within one group's values was 0.63 eV off, against 1.03 eV for predicting no change, but among the metal oxides alone it was hardly better than predicting no change. Barriers for electrons failed the same check (1.6 eV off, no better than no change), and oxynitrides, the interface's own dipole and the other properties are unchecked.", "properties": {"barrier for holes": {"bar": "missed, with an error in a change of 0.63 eV, where 0.5 was allowed and predicting no change gives 1.03", "least_change_taken_as_resolved": "0.65 eV"}}, "failed": {"barrier for electrons": "an error in a change of 1.63 eV, against a bar of 0.50 and 1.60 for predicting no change"}}, "known_limit": "Against 12 measured cases on GaN and SiC, ten of this method's conduction edges were within about 0.8 eV, as often high as low. MgO's was about 3 eV too low, and that of an oxide of Al and Ti 1.5 eV too high. So a change in the barrier for electrons between insulators was no better than predicting none.", "caveats": ["By our own rule, a cell is partly crystallised if its cations' strongest Bragg peak is over half a perfect crystal's. Glassy ones have 0.15 to 0.4 of it, and some lie between.", "The hybrid's gaps of these glasses can miss those of real films by about 2 eV either way. Silica's is 9.9 eV against a measured 8.9 (Afanas'ev and Stesmans, 2000), and MgO's barriers on GaN are 2.3 eV for holes and 0.1 for electrons, against a measured 1.2 and 2.8 (Supardan and colleagues, 2019)."], "against_photoemission": "This very pair wasn't compared. In the check's SiO₂ on 4H-SiC, the insulator's conduction edge over the channel's valence edge is 0.13 eV above one group's measured value, and the barrier for holes is 0.88 eV above one group's measured value. This design may miss by another amount.", "quench_ps": 13.8, "partly_crystallised": false, "strongest_bragg_peak_of_the_cations": 0.295, "barriers_ev": {"electrons": -0.924, "holes": 3.544}, "r2scan_gap_at_one_k_point_ev": 0.981, "largest_force_left_ev_angstrom": 0.081, "structure_from_learned_potential": {"lattice_angstrom": [[9.228, 5.328, 0.0], [-9.228, 5.328, 0.0], [0.0, 0.0, 47.09]], "sites_fractional": [["Si", 0.9959, 0.4985, 0.5806], ["Si", 0.1616, 0.8327, 0.5807], ["Si", 0.998, 0.0024, 0.5798], ["Si", 0.1618, 0.3254, 0.5844], ["Si", 0.3273, 0.6671, 0.5816], ["Si", 0.3268, 0.1691, 0.5841], ["Si", 0.5056, 0.512, 0.5859], ["Si", 0.6637, 0.8338, 0.5823], ["Si", 0.4978, 0.0018, 0.5812], ["Si", 0.6642, 0.3324, 0.582], ["Si", 0.8338, 0.6689, 0.5821], ["Si", 0.8268, 0.1653, 0.5822], ["C", 0.1627, 0.6666, 0.5671], ["C", 0.33, 0.0022, 0.5697], ["C", 0.1659, 0.1681, 0.5675], ["C", 0.3313, 0.4992, 0.5713], ["C", 0.4959, 0.8329, 0.5688], ["C", 0.4976, 0.3379, 0.5713], ["C", 0.6666, 0.6694, 0.5687], ["C", 0.8283, 0.0005, 0.5684], ["C", 0.6636, 0.1671, 0.5672], ["C", 0.8298, 0.499, 0.5685], ["C", 0.9985, 0.8346, 0.5675], ["C", 0.9978, 0.3309, 0.5697], ["Si", 0.1661, 0.6667, 0.5279], ["Si", 0.3326, 0.0009, 0.5289], ["Si", 0.1672, 0.1675, 0.5283], ["Si", 0.3331, 0.4993, 0.5298], ["Si", 0.4994, 0.8331, 0.5286], ["Si", 0.4993, 0.3347, 0.5298], ["Si", 0.6663, 0.6668, 0.5289], ["Si", 0.832, 1.0, 0.5285], ["Si", 0.6664, 0.1668, 0.5281], ["Si", 0.8324, 0.4996, 0.5286], ["Si", 0.9997, 0.8333, 0.5281], ["Si", 0.9999, 0.3324, 0.529], ["C", 0.1667, 0.5, 0.5152], ["C", 0.3333, 0.8333, 0.5152], ["C", 0.1667, 1.0, 0.5152], ["C", 0.3333, 0.3333, 0.5152], ["C", 0.5, 0.6667, 0.5152], ["C", 0.5, 0.1667, 0.5152], ["C", 0.6667, 0.5, 0.5152], ["C", 0.8333, 0.8333, 0.5152], ["C", 0.6667, 1.0, 0.5152], ["C", 0.8333, 0.3333, 0.5152], ["C", 0.0, 0.6667, 0.5152], ["C", 0.0, 0.1667, 0.5152], ["Si", 0.1667, 0.5, 0.475], ["Si", 0.3333, 0.8333, 0.475], ["Si", 0.1667, 1.0, 0.475], ["Si", 0.3333, 0.3333, 0.475], ["Si", 0.5, 0.6667, 0.475], ["Si", 0.5, 0.1667, 0.475], ["Si", 0.6667, 0.5, 0.475], ["Si", 0.8333, 0.8333, 0.475], ["Si", 0.6667, 1.0, 0.475], ["Si", 0.8333, 0.3333, 0.475], ["Si", 0.0, 0.6667, 0.475], ["Si", 0.0, 0.1667, 0.475], ["C", 0.1667, 0.6667, 0.4616], ["C", 0.3333, 0.0, 0.4616], ["C", 0.1667, 0.1667, 0.4616], ["C", 0.3333, 0.5, 0.4616], ["C", 0.5, 0.8333, 0.4616], ["C", 0.5, 0.3333, 0.4616], ["C", 0.6667, 0.6667, 0.4616], ["C", 0.8333, 0.0, 0.4616], ["C", 0.6667, 0.1667, 0.4616], ["C", 0.8333, 0.5, 0.4616], ["C", 0.0, 0.8333, 0.4616], ["C", 0.0, 0.3333, 0.4616], ["Si", 0.1667, 0.6667, 0.4215], ["Si", 0.3333, 0.0, 0.4215], ["Si", 0.1667, 0.1667, 0.4215], ["Si", 0.3333, 0.5, 0.4215], ["Si", 0.5, 0.8333, 0.4215], ["Si", 0.5, 0.3333, 0.4215], ["Si", 0.6667, 0.6667, 0.4215], ["Si", 0.8333, 0.0, 0.4215], ["Si", 0.6667, 0.1667, 0.4215], ["Si", 0.8333, 0.5, 0.4215], ["Si", 0.0, 0.8333, 0.4215], ["Si", 0.0, 0.3333, 0.4215], ["C", 1.0, 0.5, 0.4083], ["C", 0.1667, 0.8333, 0.4083], ["C", 0.0, 0.0, 0.4083], ["C", 0.1667, 0.3333, 0.4083], ["C", 0.3333, 0.6667, 0.4083], ["C", 0.3333, 0.1667, 0.4083], ["C", 0.5, 0.5, 0.4083], ["C", 0.6667, 0.8333, 0.4083], ["C", 0.5, 1.0, 0.4083], ["C", 0.6667, 0.3333, 0.4083], ["C", 0.8333, 0.6667, 0.4083], ["C", 0.8333, 0.1667, 0.4083], ["Si", 1.0, 0.5, 0.3681], ["Si", 0.1667, 0.8333, 0.3681], ["Si", 0.0, 0.0, 0.3681], ["Si", 0.1667, 0.3333, 0.3681], ["Si", 0.3333, 0.6667, 0.3681], ["Si", 0.3333, 0.1667, 0.3681], ["Si", 0.5, 0.5, 0.3681], ["Si", 0.6667, 0.8333, 0.3681], ["Si", 0.5, 1.0, 0.3681], ["Si", 0.6667, 0.3333, 0.3681], ["Si", 0.8333, 0.6667, 0.3681], ["Si", 0.8333, 0.1667, 0.3681], ["C", 0.1667, 0.6667, 0.3547], ["C", 0.3333, 0.0, 0.3547], ["C", 0.1667, 0.1667, 0.3547], ["C", 0.3333, 0.5, 0.3547], ["C", 0.5, 0.8333, 0.3547], ["C", 0.5, 0.3333, 0.3547], ["C", 0.6667, 0.6667, 0.3547], ["C", 0.8333, 0.0, 0.3547], ["C", 0.6667, 0.1667, 0.3547], ["C", 0.8333, 0.5, 0.3547], ["C", 0.0, 0.8333, 0.3547], ["C", 0.0, 0.3333, 0.3547], ["H", 0.1667, 0.6667, 0.332], ["H", 0.3333, 0.0, 0.332], ["H", 0.1667, 0.1667, 0.332], ["H", 0.3333, 0.5, 0.332], ["H", 0.5, 0.8333, 0.332], ["H", 0.5, 0.3333, 0.332], ["H", 0.6667, 0.6667, 0.332], ["H", 0.8333, 0.0, 0.332], ["H", 0.6667, 0.1667, 0.332], ["H", 0.8333, 0.5, 0.332], ["H", 0.0, 0.8333, 0.332], ["H", 0.0, 0.3333, 0.332], ["Si", 0.0033, 0.5022, 0.0016], ["Si", 0.1688, 0.8356, 0.0009], ["Si", 0.001, 0.0018, 0.999], ["Si", 0.1755, 0.338, 0.0006], ["Si", 0.3329, 0.6642, 1.0], ["Si", 0.333, 0.1665, 0.0011], ["Si", 0.4973, 0.5025, 0.0004], ["Si", 0.6721, 0.8387, 0.9994], ["Si", 0.4969, 0.0008, 0.9987], ["Si", 0.6694, 0.3357, 0.9995], ["Si", 0.835, 0.6659, 0.0005], ["Si", 0.8378, 0.168, 0.9978], ["C", 0.169, 0.669, 0.0136], ["C", 0.3344, 0.001, 0.0148], ["C", 0.1676, 0.1675, 0.0136], ["C", 0.3361, 0.5033, 0.0154], ["C", 0.5008, 0.8352, 0.0119], ["C", 0.502, 0.3357, 0.0125], ["C", 0.6687, 0.6681, 0.0127], ["C", 0.8359, 0.0034, 0.0135], ["C", 0.6677, 0.1673, 0.0115], ["C", 0.834, 0.5, 0.0143], ["C", 0.0001, 0.8333, 0.0129], ["C", 0.0036, 0.3347, 0.0127], ["Si", 0.1674, 0.6671, 0.0536], ["Si", 0.3336, 0.0, 0.0539], ["Si", 0.1664, 0.1666, 0.0534], ["Si", 0.3338, 0.5006, 0.0542], ["Si", 0.5002, 0.8339, 0.0527], ["Si", 0.5005, 0.3338, 0.0532], ["Si", 0.6671, 0.6671, 0.0532], ["Si", 0.8339, 0.001, 0.0531], ["Si", 0.6668, 0.1665, 0.0526], ["Si", 0.833, 0.4998, 0.0539], ["Si", 0.9998, 0.8334, 0.0532], ["Si", 0.0005, 0.333, 0.053], ["C", 0.1667, 0.5, 0.0667], ["C", 0.3333, 0.8333, 0.0667], ["C", 0.1667, 1.0, 0.0667], ["C", 0.3333, 0.3333, 0.0667], ["C", 0.5, 0.6667, 0.0667], ["C", 0.5, 0.1667, 0.0667], ["C", 0.6667, 0.5, 0.0667], ["C", 0.8333, 0.8333, 0.0667], ["C", 0.6667, 1.0, 0.0667], ["C", 0.8333, 0.3333, 0.0667], ["C", 0.0, 0.6667, 0.0667], ["C", 0.0, 0.1667, 0.0667], ["Si", 0.1667, 0.5, 0.1069], ["Si", 0.3333, 0.8333, 0.1069], ["Si", 0.1667, 1.0, 0.1069], ["Si", 0.3333, 0.3333, 0.1069], ["Si", 0.5, 0.6667, 0.1069], ["Si", 0.5, 0.1667, 0.1069], ["Si", 0.6667, 0.5, 0.1069], ["Si", 0.8333, 0.8333, 0.1069], ["Si", 0.6667, 1.0, 0.1069], ["Si", 0.8333, 0.3333, 0.1069], ["Si", 0.0, 0.6667, 0.1069], ["Si", 0.0, 0.1667, 0.1069], ["C", 0.1667, 0.6667, 0.1203], ["C", 0.3333, 0.0, 0.1203], ["C", 0.1667, 0.1667, 0.1203], ["C", 0.3333, 0.5, 0.1203], ["C", 0.5, 0.8333, 0.1203], ["C", 0.5, 0.3333, 0.1203], ["C", 0.6667, 0.6667, 0.1203], ["C", 0.8333, 0.0, 0.1203], ["C", 0.6667, 0.1667, 0.1203], ["C", 0.8333, 0.5, 0.1203], ["C", 0.0, 0.8333, 0.1203], ["C", 0.0, 0.3333, 0.1203], ["Si", 0.1667, 0.6667, 0.1604], ["Si", 0.3333, 0.0, 0.1604], ["Si", 0.1667, 0.1667, 0.1604], ["Si", 0.3333, 0.5, 0.1604], ["Si", 0.5, 0.8333, 0.1604], ["Si", 0.5, 0.3333, 0.1604], ["Si", 0.6667, 0.6667, 0.1604], ["Si", 0.8333, 0.0, 0.1604], ["Si", 0.6667, 0.1667, 0.1604], ["Si", 0.8333, 0.5, 0.1604], ["Si", 0.0, 0.8333, 0.1604], ["Si", 0.0, 0.3333, 0.1604], ["C", 1.0, 0.5, 0.1737], ["C", 0.1667, 0.8333, 0.1737], ["C", 0.0, 0.0, 0.1737], ["C", 0.1667, 0.3333, 0.1737], ["C", 0.3333, 0.6667, 0.1737], ["C", 0.3333, 0.1667, 0.1737], ["C", 0.5, 0.5, 0.1737], ["C", 0.6667, 0.8333, 0.1737], ["C", 0.5, 1.0, 0.1737], ["C", 0.6667, 0.3333, 0.1737], ["C", 0.8333, 0.6667, 0.1737], ["C", 0.8333, 0.1667, 0.1737], ["Si", 1.0, 0.5, 0.2139], ["Si", 0.1667, 0.8333, 0.2139], ["Si", 0.0, 0.0, 0.2139], ["Si", 0.1667, 0.3333, 0.2139], ["Si", 0.3333, 0.6667, 0.2139], ["Si", 0.3333, 0.1667, 0.2139], ["Si", 0.5, 0.5, 0.2139], ["Si", 0.6667, 0.8333, 0.2139], ["Si", 0.5, 1.0, 0.2139], ["Si", 0.6667, 0.3333, 0.2139], ["Si", 0.8333, 0.6667, 0.2139], ["Si", 0.8333, 0.1667, 0.2139], ["C", 0.1667, 0.6667, 0.2273], ["C", 0.3333, 0.0, 0.2273], ["C", 0.1667, 0.1667, 0.2273], ["C", 0.3333, 0.5, 0.2273], ["C", 0.5, 0.8333, 0.2273], ["C", 0.5, 0.3333, 0.2273], ["C", 0.6667, 0.6667, 0.2273], ["C", 0.8333, 0.0, 0.2273], ["C", 0.6667, 0.1667, 0.2273], ["C", 0.8333, 0.5, 0.2273], ["C", 0.0, 0.8333, 0.2273], ["C", 0.0, 0.3333, 0.2273], ["H", 0.1667, 0.6667, 0.25], ["H", 0.3333, 0.0, 0.25], ["H", 0.1667, 0.1667, 0.25], ["H", 0.3333, 0.5, 0.25], ["H", 0.5, 0.8333, 0.25], ["H", 0.5, 0.3333, 0.25], ["H", 0.6667, 0.6667, 0.25], ["H", 0.8333, 0.0, 0.25], ["H", 0.6667, 0.1667, 0.25], ["H", 0.8333, 0.5, 0.25], ["H", 0.0, 0.8333, 0.25], ["H", 0.0, 0.3333, 0.25], ["O", 0.1848, 0.8533, 0.9662], ["Si", 0.3196, 0.001, 0.953], ["O", 0.0408, 0.9157, 0.7215], ["O", 0.4468, 0.7032, 0.7285], ["In", 0.6319, 0.3414, 0.9055], ["Si", 0.4996, 0.5754, 0.7327], ["O", 0.2433, 0.1083, 0.7458], ["O", 0.1661, 0.4548, 0.7622], ["O", 0.4732, 0.6833, 0.6629], ["O", 0.0123, 0.5152, 0.6153], ["O", 0.953, 0.7208, 0.6791], ["Si", 0.6284, 0.3869, 0.8369], ["O", 0.7161, 0.1273, 0.8439], ["In", 0.8973, 0.057, 0.9365], ["In", 0.6504, 0.2697, 0.7477], ["O", 0.3912, 0.9188, 0.7453], ["O", 0.801, 0.1628, 0.6168], ["O", 0.0212, 0.9324, 0.8212], ["O", 0.2419, 0.0826, 0.8691], ["O", 0.4429, 0.6043, 0.9216], ["Si", 0.3229, 0.555, 0.7795], ["O", 0.9918, 0.5128, 0.967], ["O", 0.8635, 0.9725, 0.8612], ["O", 0.6515, 0.829, 0.6169], ["O", 0.1064, 0.0432, 0.6609], ["Si", 0.0257, 0.6271, 0.6879], ["O", 0.2105, 0.3573, 0.967], ["Si", 0.2743, 0.1332, 0.9017], ["In", 0.9599, 0.8477, 0.6419], ["In", 0.6538, 0.6789, 0.9392], ["In", 0.2459, 0.9343, 0.7192], ["O", 0.0045, 0.0134, 0.6135], ["O", 0.2722, 0.3078, 0.6651], ["O", 0.6877, 0.8468, 0.9652], ["O", 0.7706, 0.9207, 0.8095], ["O", 0.231, 0.956, 0.7912], ["O", 0.0483, 0.4983, 0.8668], ["Si", 0.1872, 0.1832, 0.6394], ["Si", 0.3172, 0.5075, 0.9469], ["In", 0.6167, 0.8851, 0.8382], ["O", 0.1369, 0.7693, 0.8358], ["O", 0.0038, 0.9992, 0.9651], ["O", 0.9151, 0.4642, 0.6971], ["Si", 0.0916, 0.8379, 0.8095], ["Si", 0.8496, 0.5012, 0.9526], ["In", 0.3359, 0.7058, 0.6881], ["O", 0.8697, 0.9948, 0.7202], ["O", 0.4444, 0.5247, 0.7658], ["O", 0.4678, 0.0016, 0.9639], ["O", 0.5065, 0.434, 0.8442], ["O", 0.6686, 0.645, 0.7293], ["O", 0.3861, 0.9334, 0.6856], ["O", 0.742, 0.4193, 0.8629], ["O", 0.1928, 0.4717, 0.6977], ["Si", 0.4694, 0.8324, 0.7527], ["Si", 0.5507, 0.0728, 0.6905], ["O", 0.4586, 0.9269, 0.8496], ["O", 0.6444, 0.004, 0.704], ["Si", 0.6564, 0.1633, 0.6288], ["O", 0.6639, 0.5546, 0.9061], ["O", 0.84, 0.454, 0.7594], ["O", 0.1519, 0.294, 0.6186], ["O", 0.6957, 0.3608, 0.964], ["Si", 0.3137, 0.1213, 0.7776], ["Si", 0.5591, 0.1, 0.857], ["O", 0.151, 0.8079, 0.6162], ["In", 0.2948, 0.2444, 0.8415], ["Si", 0.1347, 0.3049, 0.9008], ["Si", 0.2504, 0.3547, 0.696], ["In", 0.9136, 0.2796, 0.8568], ["O", 0.6649, 0.3109, 0.6165], ["O", 0.7227, 0.4623, 0.8086], ["O", 0.8234, 0.209, 0.74], ["O", 0.142, 0.6514, 0.6612], ["O", 0.269, 0.2224, 0.798], ["O", 0.8576, 0.4802, 0.9189], ["Si", 0.7519, 0.0381, 0.7308], ["Si", 0.1515, 0.6605, 0.6269], ["O", 0.302, 0.6725, 0.6162], ["O", 0.5136, 0.021, 0.6157], ["O", 0.7912, 0.868, 0.9124], ["O", 0.9593, 0.2234, 0.8966], ["O", 0.6381, 0.1552, 0.6623], ["O", 0.906, 0.7641, 0.8739], ["In", 0.9334, 0.5978, 0.8797], ["O", 0.2396, 0.3664, 0.8719], ["O", 0.8305, 0.641, 0.9643], ["O", 0.1449, 0.1645, 0.9137], ["O", 0.6434, 0.9367, 0.7564], ["O", 0.8432, 0.1717, 0.9636], ["O", 0.3077, 0.1693, 0.6186], ["O", 0.8436, 0.6731, 0.6158], ["O", 0.5367, 0.1839, 0.7117], ["In", 0.0153, 0.4077, 0.7271], ["O", 0.3915, 0.7301, 0.7812], ["O", 0.2889, 0.0106, 0.9198], ["O", 0.9649, 0.4457, 0.8082], ["O", 0.627, 0.7339, 0.8667], ["O", 0.2691, 0.4956, 0.812], ["O", 0.187, 0.4386, 0.9218], ["In", 0.0956, 0.27, 0.7886], ["O", 0.4827, 0.5119, 0.9659], ["Si", 0.796, 0.8213, 0.8798], ["Si", 0.9167, 0.9956, 0.8279], ["In", 0.825, 0.7867, 0.7029], ["O", 0.5794, 0.1423, 0.8901], ["O", 0.1515, 0.7022, 0.7128], ["In", 0.4727, 0.5167, 0.8844], ["O", 0.4071, 0.4383, 0.7124], ["O", 0.4865, 0.1988, 0.7763], ["O", 0.7427, 0.7604, 0.6612], ["O", 0.4178, 0.2945, 0.9046], ["O", 0.3342, 0.1492, 0.9667], ["O", 0.9755, 0.6937, 0.7911], ["O", 0.0042, 0.0914, 0.765], ["In", 0.1576, 0.5944, 0.8293], ["Si", 0.0603, 0.0706, 0.7341], ["O", 0.0108, 0.179, 0.828], ["Si", 0.8769, 0.5152, 0.7917], ["Si", 0.5954, 0.7002, 0.6412], ["O", 0.1244, 0.2228, 0.7154], ["O", 0.528, 0.551, 0.6204], ["O", 0.3181, 0.6395, 0.9657], ["O", 0.5228, 0.2084, 0.8374]]}, "structure_after_r2scan": {"lattice_angstrom": [[9.228, 5.328, 0.0], [-9.228, 5.328, 0.0], [0.0, 0.0, 47.09]], "sites_fractional": [["Si", 0.9964, 0.4968, 0.5801], ["Si", 0.163, 0.8315, 0.5805], ["Si", 0.0015, 0.0037, 0.5801], ["Si", 0.1635, 0.325, 0.584], ["Si", 0.3293, 0.6662, 0.5813], ["Si", 0.3287, 0.1668, 0.5832], ["Si", 0.5061, 0.5094, 0.5852], ["Si", 0.6648, 0.8322, 0.582], ["Si", 0.4994, 0.0007, 0.581], ["Si", 0.6652, 0.3318, 0.5817], ["Si", 0.8338, 0.6671, 0.5816], ["Si", 0.8291, 0.1653, 0.5817], ["C", 0.164, 0.6656, 0.5672], ["C", 0.3313, 0.0001, 0.5696], ["C", 0.1675, 0.1676, 0.5672], ["C", 0.3323, 0.4986, 0.5712], ["C", 0.4975, 0.8323, 0.5689], ["C", 0.4987, 0.3363, 0.5711], ["C", 0.6673, 0.6681, 0.5684], ["C", 0.8309, 0.9997, 0.5689], ["C", 0.6647, 0.1663, 0.5671], ["C", 0.8307, 0.4982, 0.5684], ["C", 0.9996, 0.8346, 0.568], ["C", 0.9993, 0.3305, 0.5695], ["Si", 0.1662, 0.6666, 0.5278], ["Si", 0.3328, 0.0003, 0.5288], ["Si", 0.1673, 0.1673, 0.5282], ["Si", 0.3333, 0.4991, 0.5296], ["Si", 0.4996, 0.833, 0.5286], ["Si", 0.4995, 0.3344, 0.5296], ["Si", 0.6664, 0.6666, 0.5287], ["Si", 0.8325, 0.9998, 0.5286], ["Si", 0.6665, 0.1667, 0.528], ["Si", 0.8324, 0.4993, 0.5284], ["Si", 1.0, 0.8335, 0.5282], ["Si", 0.0, 0.3323, 0.5289], ["C", 0.1667, 0.5, 0.5152], ["C", 0.3333, 0.8333, 0.5152], ["C", 0.1667, 1.0, 0.5152], ["C", 0.3333, 0.3333, 0.5152], ["C", 0.5, 0.6667, 0.5152], ["C", 0.5, 0.1667, 0.5152], ["C", 0.6667, 0.5, 0.5152], ["C", 0.8333, 0.8333, 0.5152], ["C", 0.6667, 1.0, 0.5152], ["C", 0.8333, 0.3333, 0.5152], ["C", 0.0, 0.6667, 0.5152], ["C", 0.0, 0.1667, 0.5152], ["Si", 0.1667, 0.5, 0.475], ["Si", 0.3333, 0.8333, 0.475], ["Si", 0.1667, 1.0, 0.475], ["Si", 0.3333, 0.3333, 0.475], ["Si", 0.5, 0.6667, 0.475], ["Si", 0.5, 0.1667, 0.475], ["Si", 0.6667, 0.5, 0.475], ["Si", 0.8333, 0.8333, 0.475], ["Si", 0.6667, 1.0, 0.475], ["Si", 0.8333, 0.3333, 0.475], ["Si", 0.0, 0.6667, 0.475], ["Si", 0.0, 0.1667, 0.475], ["C", 0.1667, 0.6667, 0.4616], ["C", 0.3333, 0.0, 0.4616], ["C", 0.1667, 0.1667, 0.4616], ["C", 0.3333, 0.5, 0.4616], ["C", 0.5, 0.8333, 0.4616], ["C", 0.5, 0.3333, 0.4616], ["C", 0.6667, 0.6667, 0.4616], ["C", 0.8333, 0.0, 0.4616], ["C", 0.6667, 0.1667, 0.4616], ["C", 0.8333, 0.5, 0.4616], ["C", 0.0, 0.8333, 0.4616], ["C", 0.0, 0.3333, 0.4616], ["Si", 0.1667, 0.6667, 0.4215], ["Si", 0.3333, 0.0, 0.4215], ["Si", 0.1667, 0.1667, 0.4215], ["Si", 0.3333, 0.5, 0.4215], ["Si", 0.5, 0.8333, 0.4215], ["Si", 0.5, 0.3333, 0.4215], ["Si", 0.6667, 0.6667, 0.4215], ["Si", 0.8333, 0.0, 0.4215], ["Si", 0.6667, 0.1667, 0.4215], ["Si", 0.8333, 0.5, 0.4215], ["Si", 0.0, 0.8333, 0.4215], ["Si", 0.0, 0.3333, 0.4215], ["C", 1.0, 0.5, 0.4083], ["C", 0.1667, 0.8333, 0.4083], ["C", 0.0, 0.0, 0.4083], ["C", 0.1667, 0.3333, 0.4083], ["C", 0.3333, 0.6667, 0.4083], ["C", 0.3333, 0.1667, 0.4083], ["C", 0.5, 0.5, 0.4083], ["C", 0.6667, 0.8333, 0.4083], ["C", 0.5, 1.0, 0.4083], ["C", 0.6667, 0.3333, 0.4083], ["C", 0.8333, 0.6667, 0.4083], ["C", 0.8333, 0.1667, 0.4083], ["Si", 1.0, 0.5, 0.3681], ["Si", 0.1667, 0.8333, 0.3681], ["Si", 0.0, 0.0, 0.3681], ["Si", 0.1667, 0.3333, 0.3681], ["Si", 0.3333, 0.6667, 0.3681], ["Si", 0.3333, 0.1667, 0.3681], ["Si", 0.5, 0.5, 0.3681], ["Si", 0.6667, 0.8333, 0.3681], ["Si", 0.5, 1.0, 0.3681], ["Si", 0.6667, 0.3333, 0.3681], ["Si", 0.8333, 0.6667, 0.3681], ["Si", 0.8333, 0.1667, 0.3681], ["C", 0.1667, 0.6667, 0.3547], ["C", 0.3333, 0.0, 0.3547], ["C", 0.1667, 0.1667, 0.3547], ["C", 0.3333, 0.5, 0.3547], ["C", 0.5, 0.8333, 0.3547], ["C", 0.5, 0.3333, 0.3547], ["C", 0.6667, 0.6667, 0.3547], ["C", 0.8333, 0.0, 0.3547], ["C", 0.6667, 0.1667, 0.3547], ["C", 0.8333, 0.5, 0.3547], ["C", 0.0, 0.8333, 0.3547], ["C", 0.0, 0.3333, 0.3547], ["H", 0.1667, 0.6667, 0.332], ["H", 0.3333, 0.0, 0.332], ["H", 0.1667, 0.1667, 0.332], ["H", 0.3333, 0.5, 0.332], ["H", 0.5, 0.8333, 0.332], ["H", 0.5, 0.3333, 0.332], ["H", 0.6667, 0.6667, 0.332], ["H", 0.8333, 0.0, 0.332], ["H", 0.6667, 0.1667, 0.332], ["H", 0.8333, 0.5, 0.332], ["H", 0.0, 0.8333, 0.332], ["H", 0.0, 0.3333, 0.332], ["Si", 0.0036, 0.5003, 0.002], ["Si", 0.1683, 0.833, 0.0013], ["Si", 0.0019, 0.9999, 0.9994], ["Si", 0.1742, 0.3353, 0.0006], ["Si", 0.3323, 0.6617, 0.9997], ["Si", 0.3324, 0.1644, 0.0011], ["Si", 0.4963, 0.4995, 0.0007], ["Si", 0.672, 0.8368, 0.9992], ["Si", 0.4968, 0.9987, 0.999], ["Si", 0.6681, 0.3328, 0.9999], ["Si", 0.835, 0.6641, 0.0008], ["Si", 0.8368, 0.1661, 0.998], ["C", 0.1693, 0.6671, 0.0136], ["C", 0.3341, 0.9993, 0.0147], ["C", 0.1676, 0.1659, 0.0136], ["C", 0.3352, 0.5012, 0.0152], ["C", 0.5009, 0.8329, 0.0115], ["C", 0.5013, 0.3335, 0.0124], ["C", 0.6681, 0.6663, 0.0124], ["C", 0.8357, 0.0014, 0.0133], ["C", 0.6671, 0.1654, 0.0115], ["C", 0.8337, 0.4981, 0.0142], ["C", 1.0, 0.8312, 0.013], ["C", 0.0029, 0.3326, 0.0127], ["Si", 0.1676, 0.6668, 0.0537], ["Si", 0.3335, 0.9997, 0.054], ["Si", 0.1665, 0.1664, 0.0535], ["Si", 0.3336, 0.5003, 0.0541], ["Si", 0.5001, 0.8333, 0.0527], ["Si", 0.5002, 0.3333, 0.0533], ["Si", 0.667, 0.6668, 0.0532], ["Si", 0.8338, 0.0006, 0.0531], ["Si", 0.6666, 0.1661, 0.0527], ["Si", 0.833, 0.4995, 0.054], ["Si", 0.9997, 0.8329, 0.0534], ["Si", 0.0004, 0.3325, 0.0532], ["C", 0.1667, 0.5, 0.0667], ["C", 0.3333, 0.8333, 0.0667], ["C", 0.1667, 1.0, 0.0667], ["C", 0.3333, 0.3333, 0.0667], ["C", 0.5, 0.6667, 0.0667], ["C", 0.5, 0.1667, 0.0667], ["C", 0.6667, 0.5, 0.0667], ["C", 0.8333, 0.8333, 0.0667], ["C", 0.6667, 1.0, 0.0667], ["C", 0.8333, 0.3333, 0.0667], ["C", 0.0, 0.6667, 0.0667], ["C", 0.0, 0.1667, 0.0667], ["Si", 0.1667, 0.5, 0.1069], ["Si", 0.3333, 0.8333, 0.1069], ["Si", 0.1667, 1.0, 0.1069], ["Si", 0.3333, 0.3333, 0.1069], ["Si", 0.5, 0.6667, 0.1069], ["Si", 0.5, 0.1667, 0.1069], ["Si", 0.6667, 0.5, 0.1069], ["Si", 0.8333, 0.8333, 0.1069], ["Si", 0.6667, 1.0, 0.1069], ["Si", 0.8333, 0.3333, 0.1069], ["Si", 0.0, 0.6667, 0.1069], ["Si", 0.0, 0.1667, 0.1069], ["C", 0.1667, 0.6667, 0.1203], ["C", 0.3333, 0.0, 0.1203], ["C", 0.1667, 0.1667, 0.1203], ["C", 0.3333, 0.5, 0.1203], ["C", 0.5, 0.8333, 0.1203], ["C", 0.5, 0.3333, 0.1203], ["C", 0.6667, 0.6667, 0.1203], ["C", 0.8333, 0.0, 0.1203], ["C", 0.6667, 0.1667, 0.1203], ["C", 0.8333, 0.5, 0.1203], ["C", 0.0, 0.8333, 0.1203], ["C", 0.0, 0.3333, 0.1203], ["Si", 0.1667, 0.6667, 0.1604], ["Si", 0.3333, 0.0, 0.1604], ["Si", 0.1667, 0.1667, 0.1604], ["Si", 0.3333, 0.5, 0.1604], ["Si", 0.5, 0.8333, 0.1604], ["Si", 0.5, 0.3333, 0.1604], ["Si", 0.6667, 0.6667, 0.1604], ["Si", 0.8333, 0.0, 0.1604], ["Si", 0.6667, 0.1667, 0.1604], ["Si", 0.8333, 0.5, 0.1604], ["Si", 0.0, 0.8333, 0.1604], ["Si", 0.0, 0.3333, 0.1604], ["C", 1.0, 0.5, 0.1737], ["C", 0.1667, 0.8333, 0.1737], ["C", 0.0, 0.0, 0.1737], ["C", 0.1667, 0.3333, 0.1737], ["C", 0.3333, 0.6667, 0.1737], ["C", 0.3333, 0.1667, 0.1737], ["C", 0.5, 0.5, 0.1737], ["C", 0.6667, 0.8333, 0.1737], ["C", 0.5, 1.0, 0.1737], ["C", 0.6667, 0.3333, 0.1737], ["C", 0.8333, 0.6667, 0.1737], ["C", 0.8333, 0.1667, 0.1737], ["Si", 1.0, 0.5, 0.2139], ["Si", 0.1667, 0.8333, 0.2139], ["Si", 0.0, 0.0, 0.2139], ["Si", 0.1667, 0.3333, 0.2139], ["Si", 0.3333, 0.6667, 0.2139], ["Si", 0.3333, 0.1667, 0.2139], ["Si", 0.5, 0.5, 0.2139], ["Si", 0.6667, 0.8333, 0.2139], ["Si", 0.5, 1.0, 0.2139], ["Si", 0.6667, 0.3333, 0.2139], ["Si", 0.8333, 0.6667, 0.2139], ["Si", 0.8333, 0.1667, 0.2139], ["C", 0.1667, 0.6667, 0.2273], ["C", 0.3333, 0.0, 0.2273], ["C", 0.1667, 0.1667, 0.2273], ["C", 0.3333, 0.5, 0.2273], ["C", 0.5, 0.8333, 0.2273], ["C", 0.5, 0.3333, 0.2273], ["C", 0.6667, 0.6667, 0.2273], ["C", 0.8333, 0.0, 0.2273], ["C", 0.6667, 0.1667, 0.2273], ["C", 0.8333, 0.5, 0.2273], ["C", 0.0, 0.8333, 0.2273], ["C", 0.0, 0.3333, 0.2273], ["H", 0.1667, 0.6667, 0.25], ["H", 0.3333, 0.0, 0.25], ["H", 0.1667, 0.1667, 0.25], ["H", 0.3333, 0.5, 0.25], ["H", 0.5, 0.8333, 0.25], ["H", 0.5, 0.3333, 0.25], ["H", 0.6667, 0.6667, 0.25], ["H", 0.8333, 0.0, 0.25], ["H", 0.6667, 0.1667, 0.25], ["H", 0.8333, 0.5, 0.25], ["H", 0.0, 0.8333, 0.25], ["H", 0.0, 0.3333, 0.25], ["O", 0.1841, 0.849, 0.9665], ["Si", 0.3193, 0.9962, 0.9536], ["O", 0.0489, 0.9121, 0.7209], ["O", 0.4494, 0.6941, 0.7269], ["In", 0.6321, 0.3269, 0.9081], ["Si", 0.5027, 0.5674, 0.7312], ["O", 0.2501, 0.1099, 0.7444], ["O", 0.1675, 0.4445, 0.7611], ["O", 0.4809, 0.6747, 0.663], ["O", 0.0132, 0.5114, 0.615], ["O", 0.9521, 0.7062, 0.6792], ["Si", 0.6337, 0.3738, 0.8388], ["O", 0.7175, 0.115, 0.8454], ["In", 0.8849, 0.0392, 0.9387], ["In", 0.6541, 0.26, 0.747], ["O", 0.3972, 0.9124, 0.7433], ["O", 0.8052, 0.1633, 0.6164], ["O", 0.0261, 0.9229, 0.8197], ["O", 0.2428, 0.0681, 0.8692], ["O", 0.447, 0.6001, 0.9216], ["Si", 0.3245, 0.5467, 0.7777], ["O", 0.9926, 0.5096, 0.9673], ["O", 0.8706, 0.9589, 0.8608], ["O", 0.6545, 0.8253, 0.6168], ["O", 0.1101, 0.0301, 0.661], ["Si", 0.0315, 0.6191, 0.6884], ["O", 0.2088, 0.3532, 0.9669], ["Si", 0.2735, 0.1219, 0.9018], ["In", 0.9644, 0.8384, 0.6412], ["In", 0.6553, 0.67, 0.9397], ["In", 0.2548, 0.9334, 0.7168], ["O", 0.0169, 0.018, 0.6144], ["O", 0.271, 0.2908, 0.6637], ["O", 0.6903, 0.8438, 0.9646], ["O", 0.7709, 0.9062, 0.8097], ["O", 0.2276, 0.9438, 0.7878], ["O", 0.0561, 0.4947, 0.8662], ["Si", 0.1796, 0.166, 0.6372], ["Si", 0.3193, 0.5021, 0.9471], ["In", 0.6233, 0.8759, 0.8395], ["O", 0.1563, 0.7705, 0.8335], ["O", 0.0063, 0.9958, 0.9654], ["O", 0.9259, 0.4566, 0.6987], ["Si", 0.0965, 0.8283, 0.808], ["Si", 0.85, 0.4969, 0.9535], ["In", 0.3411, 0.7022, 0.6859], ["O", 0.8747, 0.9868, 0.7193], ["O", 0.4452, 0.5152, 0.7642], ["O", 0.4681, 0.9987, 0.9641], ["O", 0.5138, 0.4231, 0.8456], ["O", 0.6722, 0.6388, 0.7284], ["O", 0.3932, 0.9306, 0.6834], ["O", 0.7472, 0.4018, 0.8646], ["O", 0.2035, 0.4669, 0.6952], ["Si", 0.4716, 0.8228, 0.751], ["Si", 0.5576, 0.0677, 0.6891], ["O", 0.4627, 0.9135, 0.8513], ["O", 0.6477, 0.9943, 0.7026], ["Si", 0.6608, 0.1635, 0.6282], ["O", 0.664, 0.5409, 0.907], ["O", 0.8359, 0.4375, 0.7612], ["O", 0.1539, 0.2903, 0.6182], ["O", 0.6946, 0.3566, 0.964], ["Si", 0.3162, 0.1126, 0.7762], ["Si", 0.5604, 0.0862, 0.8587], ["O", 0.1499, 0.8033, 0.6164], ["In", 0.3048, 0.2318, 0.8417], ["Si", 0.1365, 0.2951, 0.8998], ["Si", 0.2582, 0.348, 0.6937], ["In", 0.9185, 0.276, 0.8549], ["O", 0.6668, 0.31, 0.6163], ["O", 0.7273, 0.4504, 0.8108], ["O", 0.8257, 0.1971, 0.7386], ["O", 0.1431, 0.6434, 0.6608], ["O", 0.2742, 0.2112, 0.7982], ["O", 0.859, 0.4707, 0.92], ["Si", 0.7539, 0.0266, 0.7296], ["Si", 0.1521, 0.6558, 0.6265], ["O", 0.3041, 0.6711, 0.6162], ["O", 0.5173, 0.0204, 0.6157], ["O", 0.7997, 0.8565, 0.9125], ["O", 0.9635, 0.2202, 0.8944], ["O", 0.6493, 0.1565, 0.662], ["O", 0.909, 0.748, 0.8731], ["In", 0.9358, 0.5828, 0.8814], ["O", 0.2442, 0.3554, 0.871], ["O", 0.8302, 0.6371, 0.9642], ["O", 0.1448, 0.1542, 0.9128], ["O", 0.646, 0.925, 0.7551], ["O", 0.8394, 0.167, 0.9635], ["O", 0.3081, 0.1608, 0.6178], ["O", 0.8415, 0.6686, 0.6155], ["O", 0.5402, 0.1746, 0.7111], ["In", 0.025, 0.378, 0.7239], ["O", 0.3914, 0.7211, 0.7793], ["O", 0.2895, 0.002, 0.9202], ["O", 0.9675, 0.4318, 0.8095], ["O", 0.6329, 0.7226, 0.8672], ["O", 0.2726, 0.4883, 0.8105], ["O", 0.1948, 0.4301, 0.9208], ["In", 0.1043, 0.2627, 0.7888], ["O", 0.481, 0.5062, 0.9658], ["Si", 0.8026, 0.8091, 0.8798], ["Si", 0.9199, 0.9834, 0.8273], ["In", 0.8306, 0.7792, 0.702], ["O", 0.5777, 0.1288, 0.8917], ["O", 0.1629, 0.7028, 0.7117], ["In", 0.474, 0.5051, 0.8853], ["O", 0.4125, 0.4287, 0.711], ["O", 0.4885, 0.1857, 0.7756], ["O", 0.7489, 0.7572, 0.6606], ["O", 0.4192, 0.2823, 0.904], ["O", 0.3333, 0.1452, 0.9665], ["O", 0.9772, 0.6782, 0.7917], ["O", 0.0106, 0.0881, 0.7639], ["In", 0.1647, 0.5888, 0.8288], ["Si", 0.0661, 0.0661, 0.7332], ["O", 0.008, 0.166, 0.827], ["Si", 0.8775, 0.5, 0.7929], ["Si", 0.6014, 0.6947, 0.6403], ["O", 0.1254, 0.2206, 0.7144], ["O", 0.531, 0.5465, 0.6198], ["O", 0.3182, 0.635, 0.9653], ["O", 0.5249, 0.195, 0.8387]]}, "definitions": "The barrier for holes is the channel's valence edge less the insulator's, and that for electrons is the insulator's conduction edge less the channel's. By our own rule, the glass's valence edge passes over one filled level for every 20 anions, which in oxides usually puts it 0.2 to 0.7 eV under the highest, and with nitrogen can put it further. Its conduction edge passes over up to as many empty levels that are spread over fewer than ten atoms.", "run_times": ["r²SCAN and HSE06 on the channel's crystal (8 atoms): 8 s on 16 vCPUs (Intel Xeon).", "melt, quench and vibrations of the glass with PET-MAD, 6 runs (112 atoms): 920 to 2,417 s each on 4 vCPUs (AMD EPYC, Intel Xeon).", "r²SCAN relaxation of the glass in the DFT code, 6 runs (112 atoms): 175 to 340 s each on 16 vCPUs (AMD EPYC, Intel Xeon).", "levels of the glass in the DFT code, once with HSE06 and twice with dielectric-dependent PBE0, 6 runs (112 atoms): 229 to 602 s each on 16 vCPUs (AMD EPYC, Intel Xeon).", "melt and quench of the insulator on the channel with PET-MAD, 10 runs (292 atoms): 1,297 to 2,616 s each on 16 vCPUs (AMD EPYC).", "r²SCAN relaxation of the stack in the DFT code, 10 runs (388 atoms): 229 to 1,146 s each on 16 vCPUs (AMD EPYC, Intel Xeon)."]}